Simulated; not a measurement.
{"formula": "MgAg6In", "space_group": "P4/mmm", "property": "optical response and colour of a metal", "method": {"name": "r²SCAN", "program": "dft", "known_error": "In our tests on 21 metals, its reflectance near 633 nm missed the measured one by 4 percentage points in the median, but by 19 to 28 in copper, TiN and AuAl₂, and in an earlier test by 38 in VN."}, "notes": ["The spectrum is that of independent particles, without local fields or spin–orbit coupling. The free electrons' damping isn't calculated, but taken as 0.1 eV. The transitions between bands are smeared by 0.1 eV, and their lifetimes, which would smooth peaks and dips, are left out.", "A reflectance is a flat surface's at normal incidence, and the colour is that of its mirror reflection in daylight. They and ε are means over polarisations. The film is free-standing and has that mean ε, and the sunlight is AM1.5G. The sphere is far smaller than the wavelength, and a value for a range is a mean over photon energy. The dip is the lowest clear local minimum from 390 to 750 nm, and its place is only rough.", "r²SCAN puts the filled d bands of Ag too high, so any transitions from them begin too low, in a true metal by some tenths of an eV.", "The lowest plasmon is taken as the first energy at which ε₁ rises through zero with an ε₂ under 2, or under 5 if that zero is sharp."], "structure": {"cell": {"a": 5.853, "c": 4.18}, "sites": [["Mg", "1a", 0, 0, 0], ["Ag", "2f", 0, 0.5, 0], ["Ag", "4k", 0.2465, 0.2465, 0.5], ["In", "1c", 0.5, 0.5, 0]], "relaxed_in": "r²SCAN", "starting_structure": "a calculated one from the Alexandria database"}, "values": {"unscreened_plasma_energy_of_free_electrons_eV": 7.64, "least_unscreened_plasma_energy_over_polarisations_eV": 7.52, "polarisation_of_plasmon_and_onset": "none, as they are those of the mean ε", "lowest_plasmon_eV": null, "interband_onset_eV": null, "reflectance_percent": {"450 nm": 59, "550 nm": 72, "633 nm": 76, "650 nm": 80}, "permittivity_at_633_nm": {"ε1": -12, "ε2": 7.6}, "dip_in_reflectance": {"wavelength_nm": 460, "reflectance_percent": 58}, "interband_ε2": {"0.5 eV": 90, "0.75 eV": 37, "1 eV": 14, "1.25 eV": 6.7, "1.5 eV": 4.5, "2 eV": 7.4, "3 eV": 7.2, "5 eV": 3.1}, "plasmonic_quality_−ε1/ε2_at_633_nm": 1.6, "colour_CIELAB": {"L*": 88, "a*": -1, "b*": 8, "C*": 9}, "sunlight_absorbed_by_an_opaque_piece_percent": 17, "daylight_through_a_10_nm_film_percent": 38, "width_of_hyperbolic_range_eV": 0.0, "absorption_of_a_small_sphere_in_water_um2_per_um3": {"400 to 700 nm": 22, "700 to 1350 nm": 1.2}, "mean_interband_ε2_from_800_to_2500_nm": 24}, "ground_state": {"method": "r²SCAN", "program": "dft", "energy_above_hull_meV_per_atom": 4, "magnetic_order": "none"}, "notes_on_the_results": {"notes": ["The free electrons' plasma energy is 7.64 eV (7.5 across c and 7.9 along c). The mean ε₁ first rises through zero at 7.59 eV, but with an ε₂ of 2.1 that is too damped to count as a plasmon. With such a loss a zero counts only if its width is under a fifth of its energy, and this one's width is more than that energy. The mean ε has no plasmon up to 22 eV.", "Up to 8 eV, the mean ε₂ of the transitions between bands has a local peak of 9.3 at 2.8 eV. It is already over 1 at 0.3 eV, the lowest energy that is looked at, so no onset is given.", "Between 0.5 and 5 eV, a small sphere of it in water absorbs with its most prominent peak at 4.44 eV, where its cross-section for each volume is 134 μm² per μm³ and ε is −2.6 + 3.2i for the polarisation that absorbs most. The sphere's plasmon needs ε₁ near −3.5 and a small ε₂.", "From 7.59 eV to 7.68 eV, ε₁ is negative for one polarisation and positive for another, and that is the widest of several such stretches. But to count as hyperbolic it has to be larger in size than ε₂ in both, and no such range is 0.05 eV wide. Within that stretch it comes nearest at 7.64 eV, where ε is 0.03 + 2.1i across c and −0.01 + 2.2i along c."]}, "run_times": {"this_property": ["r²SCAN single point with independent-particle optics (8 atoms, 432 k-points, 114 bands, k·p interpolation between the k-points): 79 s on 4 vCPUs (AMD EPYC)."]}}